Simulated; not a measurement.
{"formula": "Hf6PdTe2", "space_group": "P-62m", "property": "relaxed structure and formation energy", "method": {"name": "r²SCAN", "program": "dft", "known_error": "On compounds other than oxides and halides in our tests, it missed measured formation enthalpies by 0.06 eV per atom and volumes by 1.6% on average. Its competing phases and elements may have used any of our builds. Put on one zero, their energies agreed within 0.13 meV per atom in nine of ten, but about one magnetic run in fifty ended in another state."}, "notes": ["A learned potential took the relaxation's first steps, and DFT finished it. No distortion of lower symmetry was looked for, except any that an order of spins or orbitals brings, so the crystal may be unstable against one.", "The values with spin–orbit coupling rest on a further run, with no atom moved. All the others leave it out.", "The hull is built from a list of measured and predicted phases of these elements, in the same method. Most of those were relaxed by a learned potential and then loosely by DFT, which in a few left the potential's cell as it was.", "In our tests the cohesive energies of 22 transition metals missed by 0.4 eV per atom on average, and a compound carries its elements' errors in proportion.", "The states at the Fermi level are averaged over about 0.1 eV.", "A label such as Hf1 counts that element's sites, in the structure's order.", "The formation energy is relative to hcp Hf, fcc Pd (ferromagnetic in r²SCAN, unlike the real metal; the moments lower that metal by about 10 meV per Pd atom) and trigonal Te.", "Our list of phases has no other structure of this formula, so none was compared."], "values": {"formation_energy_eV_per_atom": -0.499, "energy_above_hull_meV_per_atom": 60, "cohesive_energy_eV_per_atom": 5.7, "band_gap_eV": 0.0, "states_at_fermi_level_per_eV_per_atom": 0.47, "unenhanced_sommerfeld_coefficient_mJ_per_K2_per_mol_of_atoms": 1.11, "density_g_per_cm3": 12.56, "volume_Å3_per_atom": 21.05, "magnetic_order": "none", "formation_energy_with_spin_orbit_eV_per_atom": -0.496, "band_gap_with_spin_orbit_eV": 0.0, "states_at_fermi_level_with_spin_orbit_per_eV_per_atom": 0.5, "dimensions_of_bonding": 3, "is_polar": false, "nearest_neighbours_Å": {"Hf–Pd": 2.66, "Hf–Te": 2.94}, "neighbours": {"Hf1": "4 Te at 2.98 Å, 1 Pd at 3.13 Å and 8 Hf (2 at 3.23, 4 at 3.30 and 2 at 3.71 Å)", "Hf2": "2 Pd at 2.66 Å (88° apart), 2 Te at 2.94 Å and 10 Hf (8 at 3.23 to 3.31 and 2 at 3.71 Å)", "Pd": "9 Hf (6 at 2.66 and 3 at 3.13 Å)", "Te": "9 Hf (3 at 2.94 and 6 at 2.98 Å)"}, "shortest_distances_of_other_pairs_Å": {"Pd–Pd": 3.71}, "lowest_mixture_of_other_formulas": [{"formula": "Hf3Te2", "space_group": "I4/mmm", "share_of_atoms": 0.556, "formation_energy_eV_per_atom": -0.698, "structure_is_from": "the Materials Project"}, {"formula": "Hf2Pd", "space_group": "I4/mmm", "share_of_atoms": 0.333, "formation_energy_eV_per_atom": -0.514, "structure_is_from": "the Materials Project"}, {"formula": "Hf", "share_of_atoms": 0.111}], "energy_above_that_mixture_meV_per_atom": 60}, "structure": {"cell": {"a": 7.682, "c": 3.706}, "sites": [["Hf", "3f", 0.4074, 0, 0], ["Hf", "3g", 0.7515, 0, 0.5], ["Pd", "1a", 0, 0, 0], ["Te", "2d", "1/3", "2/3", 0.5]], "relaxed_in": "r²SCAN", "before_relaxation": {"source": "a calculated one from the Alexandria database", "space_group": "P-62m", "cell": {"a": 7.727, "c": 3.703}, "sites": [["Hf", "3f", 0.4058, 0, 0], ["Hf", "3g", 0.7507, 0, 0.5], ["Pd", "1a", 0, 0, 0], ["Te", "2d", "1/3", "2/3", 0.5]]}}, "notes_on_the_results": {"notes": ["Through its 4 Te, Hf1 shares edges with 8 Hf, and corners with 16 Hf (Hf–Te–Hf 68 to 141°). Through its 2 Te, Hf2 shares edges with 2 Hf, and corners with 12 Hf (Hf–Te–Hf 68 to 141°). That count leaves out Pd.", "No lower state came from starting with parallel spins."]}, "run_times": {"relaxation_and_ground_state": ["The learned potential PET-MAD, first guess at the structure, which DFT may not use (9 atoms): 14 s on 4 vCPUs (AMD EPYC).", "r²SCAN single point, 5 runs (9 atoms): from 23 s (250 k-points, light settings) to 51 s (637 k-points) on 4 vCPUs (Intel Xeon), summing to 3.2 min.", "r²SCAN relaxation (9 atoms, 250 k-points, 6 steps): 28 s on 4 vCPUs (Intel Xeon).", "r²SCAN single point with band energies (9 atoms, 275 k-points, bands at 132 k-points): 25 s on 16 vCPUs (Intel Xeon).", "r²SCAN single point with density of states (9 atoms, 128 k-points, 1,024-point k-mesh for the density of states): 48 s on 4 vCPUs (Intel Xeon).", "r²SCAN+SOC single point with density of states (9 atoms, 128 k-points, 1,024-point k-mesh for the density of states): 22 s on 16 vCPUs (AMD EPYC).", "Together these used 31 vCPU-minutes."]}}